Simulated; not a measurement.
{"formula": "Li9V5Si2O16", "space_group": "P-1", "property": "Bader charges", "method": {"name": "r²SCAN+U (U = 1 eV on V), with Bader's analysis of the density", "program": "our DFT code", "known_error": "In our tests on over 100 crystals, our DFT code's and VASP's mean charges of an element differed by 0.01 e in the median, and by about 0.3 e at most, in perchlorates, where our DFT code's match a calculation with all the electrons."}, "notes": ["Sites are numbered by element in the order of the structure's list, and are given only where an element's atoms differ by 0.05 e or more.", "A Bader charge is not an oxidation state: in a salt it's usually smaller, and in an alloy it also counts how the atoms share the space.", "Our own script averages the atoms' charges, and gives any maximum of the density on a bond between two like atoms of a non-metal or metalloid to those atoms.", "The remaining notes are on the crystal's structure and ground state.", "In our tests on oxides, the gap in r²SCAN with a U missed measured ones by 0.5 eV on average, and was about as often too wide as too narrow.", "r²SCAN+U can choose the wrong magnetic order, or give one to a crystal that really has none."], "structure": {"cell": {"a": 5.005, "b": 5.03, "c": 11.115, "alpha": 80.54, "beta": 85.6, "gamma": 80.62}, "sites": [["Li", "1a", 0, 0, 0], ["Li", "2i", 0.2449, 0.1839, 0.3066], ["Li", "2i", 0.2445, 0.4244, 0.0598], ["Li", "2i", 0.2521, 0.9374, 0.5605], ["Li", "2i", 0.2666, 0.6844, 0.8246], ["V", "1g", 0, 0.5, 0.5], ["V", "2i", 0.0025, 0.2441, 0.7613], ["V", "2i", 0.504, 0.3756, 0.6295], ["Si", "2i", 0.496, 0.8771, 0.1167], ["O", "2i", 0.1296, 0.5774, 0.6556], ["O", "2i", 0.1245, 0.8276, 0.4005], ["O", "2i", 0.1621, 0.058, 0.1523], ["O", "2i", 0.1685, 0.3187, 0.9009], ["O", "2i", 0.3748, 0.2928, 0.4672], ["O", "2i", 0.3822, 0.5731, 0.2007], ["O", "2i", 0.393, 0.0462, 0.7406], ["O", "2i", 0.4001, 0.821, 0.9724]], "relaxed_in": "r²SCAN+U (U = 1 eV on V)", "starting_structure": "a calculated one from the Materials Project"}, "values": {"mean_charges_e": {"Li": 0.9, "V": 1.88, "Si": 3.3, "O": -1.51}, "charges_of_unlike_sites_e": {"O1": -1.4, "O2": -1.4, "O3": -1.54, "O4": -1.54, "O5": -1.41, "O6": -1.54, "O7": -1.52, "O8": -1.7}, "mean_basin_volumes_Å3": {"Li": 2.9, "V": 7.7, "Si": 2.6, "O": 12.6}}, "ground_state": {"method": "r²SCAN+U", "program": "our DFT code", "energy_above_hull_meV_per_atom": 46, "magnetic_order": "antiferromagnetic"}, "run_times": {"this_property": ["Our DFT code, r²SCAN+U single point with Bader charges (64 atoms, 72 k-points, spin-polarised): 4.2 min on 16 vCPUs (Intel Xeon)."]}}